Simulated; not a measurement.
{"formula": "Ir2In2Ga", "space_group": "Immm", "property": "Mössbauer parameters", "of": {"nucleus": "193Ir"}, "method": {"name": "r²SCAN", "program": "dft", "known_error": "These runs use's own PAW data, which differ from the ground state's."}, "notes": ["Spin–orbit coupling is left out, which can move the gradients at and beside Ir and In. In our tests it moved some heavy elements' by next to nothing, and Bi's in Bi₂Se₃ by over half."], "values": {"sites": {"Ir": {"isomer_shift_mm_per_s": -0.18, "quadrupole_splitting_mm_per_s": -3.46, "Vzz_1e21_V_per_m2": -22.0, "asymmetry": 0.36, "Vzz_axis": "along b (towards a neighbouring Ir)"}}}, "structure": {"cell": {"a": 3.944, "b": 5.615, "c": 8.069}, "sites": [["Ir", "4g", 0, 0.2655, 0], ["In", "4i", 0, 0, 0.2985], ["Ga", "2b", 0, 0.5, 0.5]], "relaxed_in": "r²SCAN", "starting_structure": "a calculated one from the Alexandria database"}, "ground_state": {"method": "r²SCAN", "program": "dft", "energy_above_hull_meV_per_atom": 0, "magnetic_order": "none"}, "notes_on_the_results": {"notes": ["The parameters are for atoms at rest. Velocities are for the γ ray of 73 keV. The splitting has the sign of eQVzz, for the ground level's tabulated quadrupole moment Q of +751 mb (Stone, IAEA, INDC(NDS)-0833, 2021).", "By Löwdin's projections in the DFT code, Ir's d orbitals hold 8.17 electrons, and dxy + dx²−y² − (dxz + dyz)/2 − dz² is +0.16, with z along the axis of Vzz. These counts move charge from anions to cations, so they compare only between sites with like neighbours, and to about 0.03 electron. A positive imbalance makes Vzz more positive, but uneven p orbitals, which aren't counted, often outweigh it.", "The isomer shift is against Ir metal, from the density at the nucleus by a straight line that is fitted to the measured shifts of 7 sites. So few sites make the known error itself unsure, and five of them are complex ions, which we calculated in salts of our own choice."]}, "run_times": {"this_property": ["r²SCAN single point with electric field gradients (5 atoms, 4,608 k-points): 41 s on 4 vCPUs (Intel Xeon).", "r²SCAN single point with electric field gradients on a coarser k-mesh as a check (5 atoms, 2,048 k-points): 52 s on 4 vCPUs (Intel Xeon).", "r²SCAN single point (5 atoms, 1,080 k-points): 21 s on 4 vCPUs (AMD EPYC).", "Together these used 7.6 vCPU-minutes."]}}